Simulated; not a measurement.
{"formula": "NaSr4B3N6", "space_group": "Im-3m", "property": "lattice thermal conductivity", "of": {"temperature_K": 600}, "method": {"name": "the phonons' Boltzmann equation with three-phonon, four-phonon and isotope scattering, and wave-like tunnelling between branches, on forces from r²SCAN", "program": "The DFT code, phono3py 4.13 and FourPhonon 1.3, with our own scripts for the force constants", "known_error": "In our tests near 300 K, some in PBEsol, crystals that were too anharmonic for this method or had imaginary modes came out at 0.3 to 4 times the measured value."}, "notes": ["Wavevectors q are in the reciprocal axes of the conventional cell.", "The remaining notes are on the crystal's structure and ground state.", "The gap in r²SCAN is typically 20 to 30% too narrow, by our tests."], "caution": "Some of these results are doubtful; see the notes after them.", "values": {"conductivity_W_per_m_K": null}, "structure": {"cell": {"a": 7.536}, "sites": [["Na", "2a", 0, 0, 0], ["Sr", "8c", 0.25, 0.25, 0.25], ["B", "6b", 0, 0.5, 0.5], ["N", "12e", 0.3222, 0, 0]], "relaxed_in": "r²SCAN", "starting_structure": "a measured one from the Crystallography Open Database"}, "ground_state": {"method": "r²SCAN", "program": "dft", "energy_above_hull_meV_per_atom": 0, "magnetic_order": "none"}, "notes_on_the_results": {"notes": ["The conductivity isn't settled, since at 600 K the calculated widths of its phonons are on average 9.2% of their frequencies, and we trust this perturbation theory only up to 8%. Without four-phonon scattering, whose calculated rates are unsure once they are so high, the mean width would be 4.8%. The fitted force constants give no imaginary phonon.", "The solution itself came to 1.96 W/(m K), as a mean over directions. That and the figures below may be far off, and count as no values. In our tests, crystals that were too anharmonic mostly came out at 0.4 to 0.9 times their measured conductivities, but CuI at 4 times. The force constants were fitted to the forces in 44 randomly displaced supercells, with Born charges found by perturbation theory with r²SCAN.", "The heat capacity is 2.39 MJ/(m³ K). In displacements as large as classical thermal motion's, the cubic forces are 24% of the harmonic ones. The strongest bonds set that figure, which says little of a loosely held atom. Over all the modes, most of which carry little heat, the phonons' widths are on average 9.2% of their frequencies, and would be 4.8% without four-phonon scattering. Four-phonon collisions make 19% of the scattering of those that carry the heat.", "Half of the heat is carried by phonons below 68 cm⁻¹, and nine tenths below 159, in a spectrum that reaches 1761 and whose widest gap runs from 1073 to 1707. Half is carried by free paths of over 6.5 nm, in modes that hold 1.2% of the heat capacity. Half is carried by phonons that are faster than 2.9 km/s, and half by those that live longer than 2.3 ps. These medians follow whichever modes still carry the heat, so more scattering can raise them.", "By frequency, in steps of 25 cm⁻¹ from zero, the shares of the heat are 5, 25, 28, 16, 6, 7, 6, 1 and 1%, with 4% above 225. By branch, counted from the lowest at each wavevector, the first 6 carry 18, 25, 27, 1, 6 and 1%, and the other 36 together 22%.", "These are the 8 modes with the largest shares of the heat on this mesh of 729 wavevectors, each with its number of equivalent wavevectors, its frequency, speed and lifetime, and their joint share: branch 3 at q = (1/9, 1/9, 0), ×12, 41 cm⁻¹, 5.7 km/s, 7.2 ps, 8.6%; branch 2 at q = (1/9, 1/9, 0), ×12, 27 cm⁻¹, 3.9 km/s, 13 ps, 7.3%; branch 1 at q = (1/9, 1/9, 0), ×12, 21 cm⁻¹, 2.9 km/s, 17 ps, 5.3%; branch 3 at q = (2/9, 1/9, 1/9), ×24, 69 cm⁻¹, 5.4 km/s, 3.3 ps, 5.3%; branch 2 at q = (1/3, 2/9, 1/9), ×48, 65 cm⁻¹, 3.4 km/s, 3.2 ps, 3.5%; branch 3 at q = (2/9, 0, 0), ×6, 62 cm⁻¹, 6.1 km/s, 5.4 ps, 3.1%; branch 2 at q = (2/9, 1/9, 1/9), ×24, 42 cm⁻¹, 3.5 km/s, 4.5 ps, 2.9%; branch 5 at q = (1/3, 1/9, 0), ×24, 93 cm⁻¹, 5.4 km/s, 1.5 ps, 2.1%. The modes nearest Γ also stand for the longer waves that the mesh misses, so their shares, and those of the lowest frequencies, depend on the mesh. The four-phonon rates are sampled at random, so the lifetime and share of a mode that is scattered mostly that way can be far off.", "It would be 22% higher without four-phonon scattering, the same with one isotope of each element, and 1% higher by relaxation times. Tunnelling between modes gives 20% of it, or 0.40 W/(m K), which is left out of the shares of the heat above. Our own correction for the longest sound waves, which phono3py's mesh samples poorly, gives 9% of the conductivity. In grains of 100 nm, whose walls scatter every phonon, it is 1.74 W/(m K), or 89% as much. That includes 0.40 W/(m K) of tunnelling, which was calculated again with the walls' scattering added to the modes' widths. Of the heat in those grains, tunnelling aside, half is carried below 71 cm⁻¹ and nine tenths below 163, and the lowest three branches carry 66%. Tunnelling isn't calculated again for the mean values without four-phonon scattering and with one isotope of each element, but is held at 0.40 W/(m K).", "By the fitted force constants, the lowest optical mode at Γ is 79 cm⁻¹, with 100% of its kinetic energy on Sr; and the lowest mode of the waves that double the cell, at H, is 45 cm⁻¹, with 84% of its kinetic energy on Sr and 16% on N. A mode can be low because its atoms are heavy, so these shares needn't show which atom is held most loosely.", "At 600 K its phonons are strongly damped. Heat then also shifts their frequencies, which is left out, and can change the value by a third or more.", "A separate calculation of its harmonic spectrum, by frozen waves, found no imaginary mode at its own wavevectors."]}, "run_times": {"this_property": ["Drawing of randomly displaced supercells: 1 s on 4 vCPUs (AMD EPYC).", "r²SCAN single point, 48 runs: from 7 s (42 atoms, 4 k-points) to 64 s (70 atoms, 9 k-points) on 4 vCPUs, summing to 17 min.", "r²SCAN DFPT permittivity and Born charges with their ground state (14 atoms, 4×4×4 k-mesh, further k-points of its own for the field's response): 19 s on 4 vCPUs (Intel Xeon 6975P-C).", "phono3py and FourPhonon, phonon Boltzmann transport with three-phonon scattering and randomly sampled four-phonon processes, after a fit of force constants to given forces (14 atoms, 729 three-phonon q-points): 1.8 min on 16 vCPUs (Intel Xeon).", "Together these used 97 vCPU-minutes."]}}